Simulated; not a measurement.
{"material": "amorphous Co₆₅Zr₂₀B₁₅", "nominal_atomic_percent": {"B": 15.0, "Co": 65.0, "Zr": 20.0}, "how_its_cells_were_made": "The learned potential PET-OMat-S 1.0 cooled 4 melts of about 100 atoms (starting temperature 3400 to 3600 K) at 94 to 99 K/ps, with its pressure corrected to DFT's, to 45% of their starting temperature, and then to 300 K in a few ps. VASP, in r²SCAN at one k-point, with collinear spin from a ferromagnetic start, then relaxed each glass's atoms and volume at 0 K. So fast a quench leaves more disorder than a real glass has, and the composition may really crystallise or unmix.", "cell": "Number 4 of 4. One cell's values scatter about the glass's.", "atoms_in_the_cell": {"B": 15, "Co": 65, "Zr": 20}, "structure": {"method": "A learned potential's quench, relaxed in r²SCAN by VASP.", "cubic_cell_side_angstrom": 10.695, "positions_angstrom": {"B": [[10.28, 0.86, 10.61], [4.59, 2.77, 7.35], [3.65, 4.93, 0.06], [10.32, 7.03, 0.53], [6.33, 8.65, 1.99], [0.29, 8.02, 3.33], [9.59, 1.69, 6.1], [3.48, 10.67, 4.71], [1.77, 10.67, 4.59], [10.43, 10.05, 0.9], [7.78, 6.81, 5.3], [6.88, 5.21, 1.86], [7.83, 1.5, 5.96], [10.31, 8.63, 10.53], [1.79, 4.59, 6.1]], "Co": [[6.33, 4.11, 7.87], [5.72, 6.76, 5.3], [4.68, 9.82, 2.65], [2.72, 0.98, 3.06], [9.41, 6.42, 6.51], [8.86, 5.75, 1.3], [10.46, 3.52, 8.87], [2.9, 5.99, 8.98], [7.41, 1.77, 3.83], [4.83, 9.24, 4.88], [4.95, 8.56, 0.46], [6.95, 8.51, 4.03], [3.35, 5.31, 4.51], [6.09, 2.57, 5.97], [2.61, 9.04, 3.27], [7.35, 4.91, 5.89], [8.11, 3.81, 2.65], [0.34, 0.33, 5.82], [7.48, 6.28, 3.39], [8.77, 4.97, 8.05], [9.48, 7.8, 4.59], [5.07, 1.14, 4.22], [7.26, 2.08, 1.43], [7.27, 9.36, 8.44], [3.4, 2.83, 0.63], [9.15, 10.05, 9.8], [5.08, 1.65, 2.02], [0.93, 0.92, 1.45], [8.58, 3.21, 5.12], [3.02, 5.01, 2.0], [7.72, 8.49, 6.36], [5.48, 1.93, 10.45], [5.27, 4.26, 1.11], [1.05, 10.06, 9.99], [1.52, 3.13, 1.99], [6.84, 10.5, 2.9], [0.69, 5.6, 1.59], [6.91, 6.55, 7.51], [0.38, 10.12, 3.17], [0.88, 7.41, 9.52], [4.38, 3.78, 9.23], [6.6, 10.62, 5.68], [2.86, 8.84, 9.12], [1.4, 2.12, 10.27], [0.68, 5.6, 7.82], [2.57, 9.94, 6.56], [1.88, 6.8, 3.3], [3.61, 3.11, 3.1], [9.06, 0.62, 1.71], [4.5, 0.64, 6.54], [0.08, 3.47, 6.26], [1.09, 8.7, 5.11], [4.87, 10.06, 9.32], [2.18, 7.53, 7.31], [0.81, 8.41, 1.47], [0.95, 6.36, 5.57], [8.52, 2.79, 7.51], [1.67, 4.45, 10.29], [3.24, 7.55, 5.21], [1.46, 4.29, 4.0], [10.22, 5.46, 10.0], [8.69, 0.1, 7.27], [8.53, 1.77, 9.89], [6.75, 6.96, 0.97], [2.12, 3.64, 7.98]], "Zr": [[9.96, 3.25, 0.89], [5.8, 4.07, 3.88], [3.25, 10.6, 0.71], [8.41, 7.32, 9.6], [8.92, 10.29, 4.65], [9.82, 5.32, 3.86], [10.56, 2.07, 3.79], [10.39, 8.72, 7.38], [4.18, 5.19, 6.84], [2.83, 7.28, 0.64], [0.17, 1.16, 8.15], [5.32, 6.49, 9.64], [8.83, 8.36, 2.01], [6.82, 10.36, 0.27], [6.47, 1.23, 8.19], [4.96, 8.52, 7.26], [3.27, 1.22, 8.7], [2.76, 2.34, 5.6], [4.82, 6.93, 2.9], [7.39, 4.18, 10.23]]}}, "density": {"method": "The volume that VASP's r²SCAN gave after the learned potential's quench.", "known_error": "Against 31 measured amorphous metals it was 3% high on average, and its root-mean-square error in a change was 9%.", "g_per_cm3": 7.9}}